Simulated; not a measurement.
{"formula": "EuC10", "space_group": "Im-3", "property": "plasma frequency and Fermi velocity", "method": {"name": "r²SCAN", "program": "The DFT code and BoltzTraP2 26.3.1", "known_error": "In our tests on 28 metals, its plasma frequencies missed the measured ones by 13% in the median and were mostly too high, most of all in the magnets Fe and FeSn, at 1.7 and 2.6 times the measured."}, "notes": ["BoltzTraP2 interpolated the bands from 57 irreducible k-points. The sums over the Fermi surface are at 300 K, without spin–orbit coupling. The plasma frequency is Drude's, unscreened. All electrons are taken to have one mean free path λ, which isn't calculated. Correlations that make electrons heavier are left out.", "These are the figures of the magnetic order that is given, and can change much with that order.", "The remaining notes are on the crystal's structure and ground state.", "r²SCAN puts Eu's filled 4f levels too high, which narrows the gap of a compound of divalent Eu or closes it, and its volume can be 5% too small.", "r²SCAN can choose the wrong magnetic order in a metal."], "caution": "Some of these results are doubtful; see the notes after them.", "structure": {"cell": {"a": 10.919}, "sites": [["Eu", "12e", 0.2288, 0, 0.5], ["C", "24g", 0, 0.0661, 0.321], ["C", "48h", 0.0652, 0.2366, 0.2122], ["C", "48h", 0.1068, 0.1316, 0.2801]], "relaxed_in": "r²SCAN", "starting_structure": "a measured one from the Crystallography Open Database"}, "values": {"plasma_frequency_eV": 0.85, "rms_fermi_velocity_1e5_m_per_s": 2.36, "resistivity_times_mean_free_path_1e-16_ohm_m2": 171, "spin_polarisation_of_current_percent": 27}, "ground_state": {"method": "r²SCAN", "program": "dft", "energy_above_hull_meV_per_atom": 255, "magnetic_order": "ferromagnetic", "kind_of_order_is_decided_in_this_method": false}, "notes_on_the_results": {"notes": ["The mean plasma frequency is 0.68 eV for the majority spin and 0.51 eV for the minority spin, which add in squares. In these sums the two spins have 0.03 and 0.02 states per eV and atom, with root-mean-square velocities of 2.31 and 2.44 × 10⁵ m/s. With one relaxation time, the current's spin polarisation is 27%, in favour of the majority spin.", "In this method it has few carriers, whose number rests on a slight overlap of the bands, so these figures are only rough.", "The remaining notes are on the crystal's structure and ground state.", "The magnetic order is undecided, since the lowest states are too close to rank with confidence."]}, "run_times": {"this_property": ["r²SCAN single point with band energies, 7 runs (66 atoms, 6×6×6 k-mesh, spin-polarised): from 38 s (bands at 11 k-points) to 3.2 min (bands at 160 k-points) on 16 vCPUs (Intel Xeon), summing to 15 min.", "BoltzTraP2, band interpolation and Boltzmann transport, 3 runs (66 atoms, 12 bands): from 2 s (11 irreducible k-points) to 2 s (57 irreducible k-points) on 4 vCPUs (AMD EPYC), summing to 6 s.", "Together these used 4.0 vCPU-hours."]}}